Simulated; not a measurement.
{"formula": "Na2Mn2(C2O4)3·2H2O", "space_group": "P2_1/c", "property": "magnetic ordering temperature, exchange couplings and magnons", "method": {"name": "r²SCAN+U+rVV10 (U = 1.7 eV on Mn) fit to collinear orders' energies, with a classical Monte Carlo", "program": "The DFT code and UppASD 6.0.2", "known_error": "On oxides and fluorides with a U it was mostly too low, and came within a quarter of the measured ordering temperature for 7 of 9 in our first test but only 1 of 11 in a second, where it gave 0.1 to 2 times the measured one, and it was far too high for a ferromagnetic iodide."}, "notes": ["The couplings are from the energies of collinear orders, with the relaxed crystal held. 14 runs were made, in cells of up to 112 atoms. The k-meshes have 8 to 16 points.", "The magnons are from linear spin-wave theory without anisotropy.", "The Curie–Weiss temperature is much rougher than an ordering temperature, and can have the wrong sign where couplings compete.", "A coupling's neighbours are the number of such pairs that an atom of its first site has, on average.", "With the same couplings, quantum spins S would have mean-field and Curie–Weiss temperatures (S + 1)/S times as large as these classical ones.", "With a U the couplings and magnons may still be too strong. Classical spins order too low, which can hide that in the temperature.", "The remaining notes are on the crystal's structure and ground state.", "In our tests on oxides of divalent Mn or Ni, the gap in r²SCAN with a U was mostly too narrow, by up to 1.8 eV.", "r²SCAN+U+rVV10 can choose the wrong magnetic order, or give one to a crystal that really has none."], "caution": "Some of these results are doubtful; see the notes after them.", "values": {"neel_temperature_K": null, "mean_field_temperature_K": 14, "curie_weiss_temperature_K": -14, "model_keeps_the_order": true, "magnon_bandwidth_meV": 1.2, "fastest_magnon_speed_km_per_s": 0.57, "slowest_magnon_speed_km_per_s": 0.09, "mean_spins_with_what_they_induce_μB": {"Mn": 5.0}, "chief_couplings": [{"pair": "Mn–Mn", "distance_Å": 5.03, "neighbours": 1, "spins": "parallel", "J_meV": 0.04}, {"pair": "Mn–Mn", "distance_Å": 5.33, "neighbours": 1, "spins": "opposed", "J_meV": 0.02}, {"pair": "Mn–Mn", "distance_Å": 5.6, "neighbours": 1, "spins": "opposed", "J_meV": -3.05}, {"pair": "Mn–Mn", "distance_Å": 5.8, "neighbours": 2, "spins": "parallel", "J_meV": 0.0}, {"pair": "Mn–Mn", "distance_Å": 5.93, "neighbours": 2, "spins": "opposed", "J_meV": -0.32}]}, "structure": {"cell": {"a": 5.931, "b": 15.628, "c": 7.014, "beta": 99.76}, "sites": [["Na", "4e", 0.0337, 0.1809, 0.1995], ["Mn", "4e", 0.2317, 0.102, 0.7981], ["H", "4e", 0.3306, 0.0222, 0.1505], ["H", "4e", 0.4602, 0.1133, 0.1616], ["C", "4e", 0.006, 0.5378, 0.0718], ["C", "4e", 0.29, 0.6577, 0.7009], ["C", "4e", 0.4413, 0.7389, 0.7432], ["O", "4e", 0.0782, 0.6694, 0.6552], ["O", "4e", 0.0912, 0.1059, 0.491], ["O", "4e", 0.1104, 0.526, 0.241], ["O", "4e", 0.3186, 0.0818, 0.1066], ["O", "4e", 0.3505, 0.2301, 0.7699], ["O", "4e", 0.3489, 0.6941, 0.2874], ["O", "4e", 0.3939, 0.5872, 0.7158]], "relaxed_in": "r²SCAN+U+rVV10 (U = 1.7 eV on Mn)", "starting_structure": "a measured one from the Crystallography Open Database"}, "ground_state": {"method": "r²SCAN+U+rVV10", "program": "dft", "energy_above_hull_meV_per_atom": 83, "magnetic_order": "antiferromagnetic"}, "notes_on_the_results": {"notes": ["They are fitted to E = −Σ J e·e over pairs of unit vectors, so a positive J favours parallel spins. There are 7 couplings, out to 7.0 Å, which take in those of longer bonds. Of the couplings, 2 are too small to tell from none, and taken as none. The fit misses the energies by 0.01 meV per spin, where those energies span 3.7 meV per spin.", "All of one atom's couplings add up to: Mn +3.73 meV. In such a sum each counts as positive where it favours this order. In the model, parallel spins lie 3.7 meV per spin above this order, with the structure held.", "In the model this order is stable against every small turn, so no spiral, canting or other order lies lower.", "In a classical Monte Carlo (UppASD) it orders at 1.4 K, against 14 K in mean field. Many other orders have almost the same energy, and the order in which the simulated sample began may only be frozen in, so the Monte Carlo's figure is an upper bound."]}, "run_times": {"this_property": ["r²SCAN+U+rVV10 single point, 14 runs (spin-polarised): from 21 s (112 atoms, 9 k-points) to 41 s (112 atoms, 8 k-points) on 16 vCPUs (AMD EPYC), summing to 6.4 min.", "UppASD, classical Heisenberg Monte Carlo temperature scan with the model's ground state and spin waves (8 spins and 28 couplings per cell, supercells of some thousands of spins): 43 s on 16 vCPUs (AMD EPYC).", "Together these used 1.9 vCPU-hours."]}}